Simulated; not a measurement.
{"material": "amorphous SiO₂/largely crystalline HfO₂ with an oxide layer of 50% Dy and 50% Sm", "family": "dipole layers between amorphous silica and largely crystalline hafnia", "design": {"dopant": "Dy", "codopant": "Sm", "share": 50}, "added_cations_1e14_per_cm2": {"Dy": 3.63, "Sm": 3.63}, "method": "Learned potentials made this structure. NEP89 quenched the two films, and PET-MAD relaxed them, and then, with every mass set to 25 u, melted the middle of the stack at 5000 K, held it at 3200 K for 4.5 ps, cooled it to 1400 K in 9 ps and then to 100 K, and relaxed it. r²SCAN in our DFT code at 500 eV (PAW, Γ point, dipole correction) then relaxed it for up to 12 steps, towards 0.12 eV/Å. Atoms tagged 0 stayed where the potentials put them, and those tagged 2 moved as one body. The undoped stacks' and crystalline oxides' values were calculated beforehand in our DFT code, with the same PAW files. A threshold shift is the vacuum step of a blank, which is the same stack with a layer of HfO₂, less this stack's. The learned potential is poor for open 4f shells, so it melted Y in place of Dy, and only the DFT relaxation tells the two apart. There Dy is trivalent, with its 4f electrons held in the core, so their levels are left out of the gap. The learned potential is poor for open 4f shells, so it melted Y in place of Sm, and only the DFT relaxation tells the two apart. There Sm is trivalent, with its 4f electrons held in the core, so their levels are left out of the gap.", "check_against_measurements": "This method missed its check: for six elements, differences between mean shifts were 0.32 V off, where 0.25 was allowed and predicting no change gives 0.44. That supports a large change's direction, and not its size. The other quantities are unchecked. Measured with Dy alone, in other stacks: about −0.25 V from a 1 nm cap, of which an unknown share reached the interface (Van Elshocht et al., Journal of Vacuum Science and Technology B 27, 209, 2009). No measured shift was compared for Sm.", "limits": "There is no silicon channel, gate metal or fixed charge, and the layer was put at the interface by hand. The potentials have no explicit long-range electrostatics. PET-MAD's energies favour large dipoles more than r²SCAN's do, so it probably exaggerates differences between layers. The slab's free faces can set its gap. The melt's height is fixed by an assumed volume for each oxide, which the added thickness mostly repeats.", "note": "This is one small glass. Its step scatters from glass to glass by 0.6 to 1.2 V, depending on the layer, so only the mean of many is a prediction. A state's shares are as our DFT code divides it among the atoms, and another division would give other shares.", "caution": "Some of these results are doubtful; see the notes after them.", "zero_of_the_shifts": "The blank only adds HfO₂ to HfO₂, which should shift nothing, yet its vacuum step lies 0.26 ± 0.05 V from that of the stack with no layer, for an unknown cause. So the zero of these shifts is unsure by about that much, and those from the blank were mostly more negative than the measured ones.", "threshold_shift_of_all_cells_V": {"mean": -0.524, "standard_error": 0.077, "cells": 128, "mean_from_the_stack_with_no_layer": -0.259}, "r2SCAN": {"vacuum_step_hafnia_less_silica_eV": -0.803, "slab_gap_eV": 3.964, "highest_filled_state_shares": {"O": 0.94, "Si": 0.0, "Hf": 0.04, "Dy": 0.01, "Sm": 0.0}, "lowest_empty_state_shares": {"O": 0.57, "Si": 0.03, "Hf": 0.15, "Dy": 0.09, "Sm": 0.16}, "threshold_shift_V": -0.69, "largest_force_left_eV_per_angstrom": 0.087, "dopants": {"Dy": {"effective_coordination_number": 5.61, "oxygen_bond_angstrom": 2.28, "share_of_its_oxygens_on_Si": 0.06, "share_of_its_oxygens_on_Hf": 0.78}, "Sm": {"effective_coordination_number": 4.75, "oxygen_bond_angstrom": 2.274, "share_of_its_oxygens_on_Si": 0.25, "share_of_its_oxygens_on_Hf": 0.62}}, "Si_O_Si_bridges": 45, "oxygens_on_one_Si": 6, "O_O_bonds": 0}, "HSE06_on_that_structure": {"vacuum_step_hafnia_less_silica_eV": -0.888, "slab_gap_eV": 4.939}, "structure_from_the_learned_potentials": {"cell_angstrom": [10.5, 10.5, 29.0], "elements": "O Si Si O O Si Si O O Si O O Si O O O O O Si O O O O O O O O O Si O O Si O O O Si Si O O O Si O O O Si O O Si O O Si Si Si O Si O O O O Si O O Si Si Si O Si Si O O O O Hf Hf O Hf Hf O O O Hf Hf O O O O O O O O O O Hf O O O Hf Hf Hf O O O O O O Hf O Hf O O O O O O O O O Hf Hf Hf O O O Hf O O O Hf O O Hf Hf Hf O O Hf O O Hf O O Hf O Hf O Dy O O O O Sm Sm Sm O O O Dy O O Dy O Sm O Dy", "tags": "10001011111010010011000010101010111011110000100001011100011010100010011012111211221212221212222112122111222112121122222121111112121121222211112211111111111111111111", "positions_angstrom": [[10.135, 0.059, 9.818], [2.773, 7.508, 5.933], [5.548, 6.995, 6.737], [3.584, 1.217, 7.678], [4.398, 2.669, 9.638], [3.217, 6.475, 8.443], [10.296, 4.956, 10.422], [2.92, 3.915, 11.695], [1.329, 2.011, 12.583], [4.718, 10.467, 11.719], [8.429, 2.559, 8.873], [2.497, 7.604, 7.532], [1.839, 2.786, 11.225], [8.548, 8.969, 5.775], [0.393, 4.509, 6.512], [1.57, 0.01, 14.125], [6.854, 7.806, 7.249], [10.115, 5.268, 8.874], [3.602, 1.336, 9.309], [4.602, 8.863, 12.048], [9.142, 8.653, 8.345], [6.147, 5.694, 5.975], [2.276, 0.732, 5.546], [8.913, 0.657, 7.312], [0.623, 3.603, 10.588], [10.33, 0.14, 5.168], [8.703, 1.936, 11.378], [8.212, 4.478, 7.219], [2.444, 1.268, 13.591], [4.796, 1.503, 5.396], [8.806, 4.532, 10.911], [2.027, 4.667, 6.465], [2.818, 6.704, 9.985], [9.061, 10.085, 12.233], [2.204, 1.687, 10.075], [0.05, 9.358, 8.766], [5.424, 3.842, 9.474], [6.07, 0.645, 12.205], [4.309, 0.113, 10.113], [2.049, 8.071, 12.072], [6.69, 4.342, 6.676], [7.545, 0.778, 5.052], [4.416, 7.71, 5.781], [2.776, 3.269, 6.056], [8.867, 0.325, 10.844], [5.593, 3.934, 7.818], [2.401, 5.958, 5.497], [9.656, 5.201, 7.327], [9.346, 6.672, 6.716], [4.432, 4.582, 18.219], [8.824, 0.057, 5.78], [4.229, 4.875, 11.886], [1.524, 7.356, 10.73], [0.888, 8.346, 9.668], [1.202, 10.078, 5.873], [2.55, 5.073, 7.953], [4.798, 6.534, 8.097], [0.454, 6.211, 11.172], [4.868, 5.081, 10.377], [6.364, 1.635, 5.809], [6.637, 3.346, 10.455], [6.475, 1.238, 7.391], [8.222, 3.115, 10.373], [3.366, 1.736, 6.162], [7.773, 1.135, 8.374], [0.888, 9.844, 7.463], [3.518, 7.906, 12.779], [8.456, 7.984, 7.041], [6.737, 3.186, 5.564], [3.927, 6.312, 12.633], [7.606, 0.244, 9.724], [1.851, 8.677, 5.28], [4.415, 3.218, 19.708], [4.561, 2.146, 23.522], [6.279, 4.458, 20.306], [7.93, 3.112, 19.769], [0.884, 8.41, 19.868], [2.81, 0.997, 23.947], [4.171, 7.251, 18.491], [6.5, 9.412, 16.227], [2.808, 10.063, 22.419], [6.313, 10.061, 22.418], [9.906, 4.523, 20.2], [4.561, 3.398, 21.941], [6.43, 9.866, 20.219], [6.313, 8.689, 23.888], [9.811, 8.688, 23.899], [8.072, 8.65, 21.936], [4.62, 9.929, 18.309], [2.809, 6.25, 23.948], [6.333, 7.345, 20.023], [4.561, 0.674, 22.132], [9.808, 4.808, 22.424], [8.06, 5.926, 22.128], [6.312, 0.996, 23.946], [2.837, 4.656, 16.09], [8.057, 8.42, 19.828], [4.56, 7.396, 23.519], [2.717, 5.796, 17.816], [1.053, 8.65, 21.936], [8.063, 3.4, 21.939], [2.387, 7.321, 16.481], [6.491, 3.455, 15.384], [9.549, 5.593, 16.49], [1.06, 0.677, 22.13], [2.807, 4.809, 22.426], [4.559, 5.923, 22.133], [1.11, 3.169, 19.833], [2.743, 4.502, 20.269], [6.312, 3.438, 23.894], [2.792, 9.48, 20.199], [8.063, 0.677, 22.127], [3.347, 8.319, 14.329], [9.697, 7.273, 20.083], [1.06, 3.399, 21.943], [2.806, 8.689, 23.887], [6.31, 6.248, 23.946], [8.063, 2.144, 23.521], [6.31, 4.81, 22.423], [1.965, 2.863, 16.458], [4.562, 8.648, 21.936], [8.139, 7.095, 18.17], [10.082, 9.224, 15.468], [1.625, 8.922, 15.52], [8.372, 9.663, 18.153], [3.565, 2.077, 17.613], [9.795, 9.824, 20.31], [8.062, 7.396, 23.519], [1.152, 4.28, 18.063], [9.806, 3.436, 23.897], [9.864, 0.601, 18.639], [2.745, 0.419, 18.453], [1.057, 7.397, 23.52], [1.044, 1.711, 18.175], [9.807, 6.244, 23.948], [9.811, 10.058, 22.421], [9.81, 0.993, 23.948], [1.058, 5.925, 22.132], [4.759, 8.628, 19.867], [8.072, 4.415, 18.288], [1.194, 6.759, 18.783], [9.802, 5.752, 18.469], [2.81, 3.439, 23.898], [1.06, 2.143, 23.525], [2.834, 1.874, 20.057], [8.699, 3.414, 16.133], [0.91, 9.682, 18.315], [8.392, 1.815, 17.827], [6.161, 2.106, 19.377], [0.199, 2.41, 15.658], [6.628, 2.397, 13.306], [6.225, 5.829, 18.452], [4.872, 4.756, 15.19], [9.753, 2.003, 20.057], [2.783, 10.079, 16.524], [2.972, 2.255, 14.736], [8.275, 8.198, 16.326], [3.586, 0.765, 12.588], [5.729, 6.499, 16.218], [4.554, 8.395, 16.421], [5.207, 4.168, 12.969], [9.908, 0.607, 14.012], [8.365, 1.97, 14.385], [6.547, 0.468, 17.893]]}, "structure_after_r2SCAN": {"cell_angstrom": [10.5, 10.5, 29.0], "elements": "O Si Si O O Si Si O O Si O O Si O O O O O Si O O O O O O O O O Si O O Si O O O Si Si O O O Si O O O Si O O Si O O Si Si Si O Si O O O O Si O O Si Si Si O Si Si O O O O Hf Hf O Hf Hf O O O Hf Hf O O O O O O O O O O Hf O O O Hf Hf Hf O O O O O O Hf O Hf O O O O O O O O O Hf Hf Hf O O O Hf O O O Hf O O Hf Hf Hf O O Hf O O Hf O O Hf O Hf O Dy O O O O Sm Sm Sm O O O Dy O O Dy O Sm O Dy", "tags": "10001011111010010011000010101010111011110000100001011100011010100010011012111211221212221212222112122111222112121122222121111112121121222211112211111111111111111111", "positions_angstrom": [[10.125, 0.084, 9.769], [2.773, 7.508, 5.933], [5.548, 6.995, 6.737], [3.584, 1.217, 7.678], [4.613, 2.38, 9.692], [3.217, 6.475, 8.443], [10.322, 4.838, 10.393], [2.833, 3.712, 11.65], [1.305, 1.715, 12.436], [4.686, 10.115, 11.521], [8.426, 2.535, 8.905], [2.497, 7.604, 7.532], [1.78, 2.594, 11.142], [8.548, 8.969, 5.775], [0.393, 4.509, 6.512], [1.515, -0.371, 13.904], [6.854, 7.806, 7.249], [10.115, 5.268, 8.874], [3.646, 1.182, 9.28], [4.556, 8.517, 11.832], [9.142, 8.653, 8.345], [6.147, 5.694, 5.975], [2.276, 0.732, 5.546], [8.913, 0.657, 7.312], [0.595, 3.44, 10.473], [10.33, 0.14, 5.168], [8.617, 1.789, 11.374], [8.212, 4.478, 7.219], [2.397, 0.888, 13.403], [4.796, 1.503, 5.396], [8.87, 4.426, 10.97], [2.027, 4.667, 6.465], [2.801, 6.697, 9.974], [8.962, 9.806, 12.032], [2.244, 1.579, 9.973], [0.05, 9.358, 8.766], [5.424, 3.717, 9.453], [6.074, 0.223, 11.964], [4.227, -0.174, 9.945], [1.976, 7.938, 12.081], [6.69, 4.342, 6.676], [7.545, 0.778, 5.052], [4.416, 7.71, 5.781], [2.776, 3.269, 6.056], [8.802, 0.206, 10.757], [5.593, 3.934, 7.818], [2.401, 5.958, 5.497], [9.656, 5.201, 7.327], [9.346, 6.672, 6.716], [4.316, 4.211, 17.828], [8.824, 0.057, 5.78], [4.131, 4.668, 11.798], [1.475, 7.282, 10.706], [0.832, 8.312, 9.688], [1.202, 10.078, 5.873], [2.55, 5.073, 7.953], [4.798, 6.534, 8.097], [0.486, 6.076, 11.157], [4.699, 4.915, 10.276], [6.364, 1.635, 5.809], [6.665, 3.404, 10.466], [6.475, 1.238, 7.391], [8.224, 3.048, 10.423], [3.366, 1.736, 6.162], [7.773, 1.135, 8.374], [0.888, 9.844, 7.463], [3.474, 7.675, 12.681], [8.456, 7.984, 7.041], [6.737, 3.186, 5.564], [3.808, 6.068, 12.584], [7.566, 0.168, 9.641], [1.851, 8.677, 5.28], [4.275, 2.788, 19.332], [4.46, 1.692, 23.217], [6.188, 4.032, 20.002], [7.829, 2.691, 19.494], [0.77, 7.996, 19.577], [2.709, 0.544, 23.641], [4.075, 6.859, 18.192], [6.38, 9.196, 15.916], [2.706, 9.61, 22.113], [6.212, 9.608, 22.112], [9.821, 4.098, 19.922], [4.459, 2.945, 21.635], [6.335, 9.459, 19.896], [6.212, 8.235, 23.582], [9.71, 8.234, 23.593], [7.97, 8.197, 21.63], [4.51, 9.54, 18.046], [2.707, 5.796, 23.642], [6.253, 6.954, 19.743], [4.46, 0.22, 21.826], [9.707, 4.354, 22.118], [7.959, 5.473, 21.822], [6.21, 0.543, 23.64], [2.65, 4.283, 15.807], [7.971, 8.024, 19.525], [4.459, 6.943, 23.214], [2.596, 5.411, 17.536], [0.951, 8.197, 21.63], [7.962, 2.947, 21.633], [2.329, 6.959, 16.199], [6.397, 3.223, 15.322], [9.488, 5.183, 16.23], [0.958, 0.224, 21.824], [2.706, 4.356, 22.12], [4.458, 5.47, 21.827], [0.989, 2.748, 19.551], [2.653, 4.081, 19.934], [6.211, 2.985, 23.588], [2.683, 9.053, 19.904], [7.961, 0.224, 21.821], [3.389, 8.129, 14.209], [9.598, 6.854, 19.804], [0.958, 2.946, 21.638], [2.705, 8.236, 23.581], [6.209, 5.795, 23.64], [7.961, 1.69, 23.215], [6.209, 4.357, 22.117], [1.882, 2.472, 16.227], [4.46, 8.195, 21.63], [8.098, 6.734, 17.866], [9.966, 8.842, 15.288], [1.517, 8.59, 15.36], [8.254, 9.279, 17.853], [3.504, 1.737, 17.49], [9.693, 9.402, 19.997], [7.961, 6.943, 23.213], [1.04, 3.868, 17.792], [9.705, 2.983, 23.591], [9.756, 0.19, 18.336], [2.64, 0.013, 18.255], [0.956, 6.944, 23.214], [0.956, 1.294, 17.896], [9.706, 5.791, 23.642], [9.709, 9.605, 22.115], [9.709, 0.54, 23.642], [0.957, 5.471, 21.826], [4.668, 8.204, 19.579], [8.043, 4.006, 18.031], [1.105, 6.36, 18.512], [9.72, 5.358, 18.196], [2.709, 2.985, 23.593], [0.958, 1.69, 23.22], [2.703, 1.44, 19.835], [8.605, 3.091, 15.934], [0.806, 9.256, 18.006], [8.296, 1.433, 17.568], [6.053, 1.711, 19.111], [0.13, 2.033, 15.413], [6.4, 2.017, 13.205], [6.174, 5.427, 18.144], [4.786, 4.581, 15.021], [9.657, 1.565, 19.774], [2.668, 9.803, 16.301], [2.955, 1.829, 14.569], [8.036, 7.808, 16.011], [3.591, 0.441, 12.423], [5.853, 6.379, 15.913], [4.478, 8.135, 16.197], [5.155, 3.948, 12.81], [9.792, 0.259, 13.9], [8.194, 1.657, 14.262], [6.455, 0.088, 17.667]]}, "notes_on_the_results": {"known_limit": "Where our DFT code holds a lanthanide's 4f shell in the core, it uses pslibrary's PAW files with an added f projector. That projector was set by agreement with VASP, so a repeat in VASP isn't wholly independent. "}, "run_times": ["melt and quench of 2 cells with the learned potential PET-MAD, 64 runs (164 atoms): 3,714 to 6,602 s each on 4 vCPUs (AMD EPYC).", "r²SCAN relaxation in our DFT code, 128 runs (164 atoms): 125 to 1,239 s each on 16 vCPUs (AMD EPYC, Intel Xeon).", "HSE06 single point in our DFT code, 4 runs (164 atoms): 522 to 854 s each on 16 vCPUs (AMD EPYC, Intel Xeon)."]}